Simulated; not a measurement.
{"film": "amorphous In–Zn oxide (In:Zn = 1:1)", "defect": "an oxygen vacancy", "method": "Plane-wave PAW DFT in VASP 6.6.1, with the potentials In_d, Ga_d_GW, Zn, O and H, at 450 eV, in a periodic amorphous cell of about 72 metal atoms, made self-consistent at the one k-point (¼, ¼, ¼). Each run begins with a rough one in PBEsol, which in a charged cell gives a BRMIX warning, as it starts from neutral atoms. Every run is a single point at a structure that r²SCAN relaxed in our DFT code, in a cell that a learned potential had quenched. A defect's structure is a minimum from a search about one site. It needn't be the lowest there, nor its charge the stable one. The cell has one defect for about 100 O, and a uniform background cancels any charge. Its O are matched to the perfect film's by the least movement, which also names any vacant site, and a distance from the defect is from the nearest of that site and its H. The O K edge is the absorption of X-rays by one O's 1s electron, in the dipole approximation, as the mean of three polarisations. The cell is made self-consistent, without spin, with a whole 1s electron or half of one taken from that O and from the cell, in the meta-GGA r²SCAN or LAK. With that density held, the empty levels are found at four special k-points. A line's energy is its level, plus the cost in total energy of the whole hole in the same functional, plus one constant for each method, which puts crystalline ZnO's highest peak at 537.6 eV, the median of seven published spectra, which span 1.1 eV. Lines are Gaussians, 1 eV wide at half height, and there are no vibrations or excitations of a second electron. Everything is for 528 to 548 eV. The edge is where the cross-section first reaches 0.25 Mb, the mean energy is weighted by it, and a peak is a maximum that stands out by 3% of the highest. An initial-state shift is the depth of r²SCAN's 1s level with no hole, less the mean in the perfect cell. For that, the levels of the half of the atoms that lie furthest from the defect are aligned with the perfect cell's. The O is the hydroxyl's, or at a vacancy the one within 4 Å whose level the vacancy changes most, up or down. It's compared with the O at the same site of the perfect film. A film's spectrum would be the mean over all its O. In, Ga and Zn count as bonded to O within 2.65, 2.35 and 2.5 Å, and to H within 2.45, 2.2 and 2.25, and H to O within 1.3.", "film's_making": "The film is modelled by 7 cubic, periodic and stoichiometric cells of 162 atoms, with no surface and no hydrogen of their own. A learned potential cooled each from a melt, at 10 K/ps from 1,900 to 700 K, at no pressure. 5 more of this film's cells were dropped for beginning to crystallise. r²SCAN relaxed the cells to zero pressure, though a cube keeps a shear stress of about 1 GPa, and aged them: it put a vacancy (neutral, and +2) or a proton at each O, or a hydride beside each metal atom, relaxed, undid that and relaxed again, and kept any form that was over 0.04 eV lower with no O–O or metal–metal bond. A wider search can still find lower ones. A sputtered or ALD film isn't made so, and its structure may differ.", "known_errors": "At three sites in r²SCAN with a whole hole, a 3×3×3 mesh in place of the four k-points changed the cross-section by 1% on average, and moved the edge and peaks by at most 0.1 eV, though a faint peak can come or go. No larger cell was tried, and no second code has repeated a spectrum.", "lab_check": "Six measured peaks of crystalline β-Ga₂O₃, In₂O₃ and Mg(OH)₂ were compared with our nearest ones. On the scale that we had fixed beforehand, from the highest peaks of ZnO and MgO, r²SCAN's with a whole hole were 1.0 eV off on average, or 30% of the peaks' spacing, which misses our bar of 15%. That matched different peaks of MgO, so after seeing the spectra we set the scale here on ZnO alone. On it the miss is 0.5 eV (15%) with a whole hole in either functional, which is no fresh test. Half a hole does as well on the oxides, but gives no separate first peak in the hydroxide. The heights weren't checked, and we found no measured spectrum of a film like these or of a defect.", "series": "O K edges: oxygen vacancies in amorphous In–Zn oxide (In:Zn = 1:1)", "cell": {"name": "cell 4, site 139", "atoms_with_no_defect": "In36 Zn36 O90", "side_Å": 12.76, "film's_density_g/cm³": 6.32}, "charge": "0", "metals_about_the_vacant_site_in_the_perfect_film": "In2Zn3", "atoms_within_4_Å_of_the_defect_or_described_below,_by_their_numbers_in_this_cell,_xyz_in_Å": "the vacant site: 0.00 0.00 0.00; Zn 50: 1.30 0.70 0.84; In 25: 0.34 1.03 -1.68; Zn 47: 0.60 -2.09 0.45; Zn 55: -2.05 -0.93 -1.23; In 23: -1.37 -0.45 2.17; O 140: -0.55 -2.55 -0.92; O 98: 0.58 0.28 2.70; O 121: -2.70 -0.90 0.59; O 85: -1.76 0.81 -2.22; O 79: 1.57 -0.75 -2.60; O 143: -1.75 1.68 1.98; O 100: -0.46 -2.33 2.13; O 158: 3.18 0.27 0.22; Zn 39: -1.95 2.66 0.34; O 97: -0.36 3.20 -0.88; O 135: 2.19 -2.12 1.40; O 124: 1.59 2.55 1.59; Zn 48: 3.30 -0.58 -1.54; O 89: 1.99 2.48 -1.98; In 15: 0.45 -2.61 -2.75; In 19: 0.00 2.39 3.13", "about_this_form": ["In r²SCAN this form's highest filled level lies 0.3 to 0.7 eV under the conduction edge. "], "O": "atom 140", "is": "the most changed O within 4 Å", "neighbours_(and_how_many_O_each_metal_has)": "Zn at 1.85 Å (3 O), In at 2.09 Å (5 O), Zn at 2.10 Å (4 O), Zn at 2.22 Å (4 O)", "from_the_defect_Å": 2.76, "in_the_perfect_film": "Zn at 1.88 Å (4 O), Zn at 2.02 Å (4 O), In at 2.06 Å (5 O), Zn at 2.25 Å (5 O)", "moved_from_there_Å": 0.12, "initial-state_shift_in_r²SCAN_eV": 0.77, "of_which_the_change_from_the_perfect_film_eV": 0.35, "absorption_in_the_perfect_film": {"cross-section_in_Mb_at_every_0.5_eV_from_528_eV": {"r²SCAN, whole hole": "0.00 0.00 0.00 0.00 0.01 0.05 0.13 0.24 0.34 0.49 0.70 0.87 0.92 0.84 0.83 0.84 0.71 0.68 0.81 0.86 0.79 0.67 0.56 0.56 0.54 0.49 0.45 0.42 0.40 0.38 0.38 0.38 0.36 0.35 0.35 0.37 0.42 0.42 0.39 0.37 0.35", "r²SCAN, half a hole": "0.00 0.00 0.00 0.00 0.03 0.08 0.17 0.27 0.40 0.57 0.68 0.79 0.91 0.91 0.96 0.90 0.76 0.85 1.00 1.04 0.96 0.81 0.78 0.75 0.68 0.61 0.57 0.54 0.50 0.48 0.47 0.45 0.42 0.40 0.41 0.46 0.47 0.46 0.45 0.43 0.40", "LAK, whole hole": "0.00 0.00 0.00 0.00 0.01 0.07 0.16 0.26 0.35 0.51 0.73 0.86 0.86 0.79 0.80 0.81 0.69 0.69 0.80 0.81 0.74 0.62 0.52 0.52 0.52 0.48 0.44 0.41 0.39 0.37 0.37 0.38 0.35 0.34 0.34 0.36 0.41 0.39 0.37 0.36 0.34"}, "peaks_in_eV_(and_Mb)": {"r²SCAN, whole hole": "533.9 (0.92), 535.3 (0.85), 537.4 (0.87), 546.2 (0.43)", "r²SCAN, half a hole": "535.1 (0.96), 537.4 (1.04), 545.8 (0.47)", "LAK, whole hole": "533.7 (0.88), 535.3 (0.82), 537.2 (0.83), 546.1 (0.41)"}, "edge_eV": {"r²SCAN, whole hole": 531.53, "r²SCAN, half a hole": 531.4, "LAK, whole hole": 531.43}, "mean_energy_eV": {"r²SCAN, whole hole": 538.52, "r²SCAN, half a hole": 538.67, "LAK, whole hole": 538.46}}, "absorption_with_the_defect": {"cross-section_in_Mb_at_every_0.5_eV_from_528_eV": {"r²SCAN, whole hole": "0.00 0.00 0.00 0.00 0.00 0.01 0.08 0.23 0.42 0.62 0.86 0.98 0.98 0.90 0.79 0.75 0.73 0.69 0.74 0.74 0.70 0.65 0.55 0.51 0.48 0.44 0.42 0.41 0.40 0.38 0.37 0.37 0.36 0.34 0.34 0.34 0.39 0.43 0.41 0.39 0.38", "r²SCAN, half a hole": "0.00 0.00 0.00 0.00 0.01 0.05 0.14 0.30 0.51 0.73 0.84 0.89 1.01 1.01 0.95 0.91 0.84 0.87 0.91 0.92 0.89 0.77 0.71 0.69 0.60 0.55 0.53 0.51 0.48 0.46 0.45 0.43 0.40 0.39 0.37 0.41 0.46 0.46 0.45 0.45 0.43", "LAK, whole hole": "0.00 0.00 0.00 0.00 0.00 0.02 0.11 0.27 0.44 0.65 0.88 0.96 0.91 0.84 0.75 0.72 0.70 0.69 0.72 0.69 0.66 0.61 0.51 0.47 0.46 0.42 0.41 0.41 0.40 0.37 0.36 0.37 0.35 0.33 0.33 0.33 0.38 0.41 0.39 0.38 0.37"}, "peaks_in_eV_(and_Mb)": {"r²SCAN, whole hole": "533.7 (0.99), 537.2 (0.75), 546.5 (0.43)", "r²SCAN, half a hole": "534.2 (1.03), 537.6 (0.92), 546.2 (0.47)", "LAK, whole hole": "533.5 (0.96), 537.0 (0.72), 546.5 (0.41)"}, "edge_eV": {"r²SCAN, whole hole": 531.55, "r²SCAN, half a hole": 531.36, "LAK, whole hole": 531.43}, "mean_energy_eV": {"r²SCAN, whole hole": 538.41, "r²SCAN, half a hole": 538.46, "LAK, whole hole": 538.34}}, "change_from_the_perfect_film_eV": {"edge": {"r²SCAN, whole hole": 0.02, "r²SCAN, half a hole": -0.03, "LAK, whole hole": 0.0}, "mean energy": {"r²SCAN, whole hole": -0.12, "r²SCAN, half a hole": -0.21, "LAK, whole hole": -0.12}}, "run_times": ["r²SCAN ground state, with core levels and field gradients, in VASP, 2 runs (161 to 162 atoms): 439 to 803 s each on 16 vCPUs (AMD EPYC, Intel Xeon).", "r²SCAN single point with a core hole, and its absorption at that density, in VASP, 2 runs (161 to 162 atoms): 1,470 to 1,600 s each on 16 vCPUs (Intel Xeon).", "r²SCAN single point with half a core hole, and its absorption at that density, in VASP, 2 runs (161 to 162 atoms): 2,051 to 2,340 s each on 16 vCPUs (AMD EPYC, Intel Xeon).", "LAK single point with a core hole, and its absorption at that density, in VASP, 2 runs (161 to 162 atoms): 2,419 to 2,732 s each on 16 vCPUs (AMD EPYC).", "LAK ground state, with core levels and field gradients, in VASP, 2 runs (161 to 162 atoms): 688 to 811 s each on 16 vCPUs (AMD EPYC, Intel Xeon)."]}